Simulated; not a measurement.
{"formula": "FrY(SeO4)2", "space_group": "P-3", "property": "refractive index and optical absorption", "method": {"name": "r²SCAN by independent particles, moved to HSE06's gap, without excitons, local fields, phonons or spin–orbit coupling", "program": "dft", "known_error": "In our tests on 54 crystals with direct gaps over 1.2 eV, it missed the refractive index measured below the gap by 3% on average, while Abbe numbers were about a quarter too high, and absorption near the edge was often only half the measured."}, "notes": ["The onsets share the error of HSE06's gap. In our tests on 19 crystals other than halides to which it gave over 6 eV, HSE06 missed the measured gap, mostly an edge of absorption, by 0.65 eV on average, and was usually too narrow.", "The remaining notes are on the crystal's structure and ground state.", "Nearly all the compounds of Fr from which the hull is built are copies of like elements' compounds, so a missing competing phase is likelier than usual.", "The gap in r²SCAN is typically 20 to 30% too narrow, by our tests."], "caution": "Some of these results are doubtful; see the notes after them.", "structure": {"cell": {"a": 5.474, "c": 9.144}, "sites": [["Fr", "1a", 0, 0, 0], ["Y", "1b", 0, 0, 0.5], ["Se", "2d", "1/3", "2/3", 0.2888], ["O", "2d", "1/3", "2/3", 0.1121], ["O", "6g", 0.0837, 0.3599, 0.3516]], "relaxed_in": "r²SCAN", "starting_structure": "a guess, made by putting other elements into another crystal's structure, with its cell estimated from like compounds, by learned potentials and a fit to DFT's volumes"}, "values": {"refractive_index_at_long_wavelengths": 1.62, "electronic_permittivity": 2.61, "refractive_index_at_589_nm": 1.63, "refractive_index_at_589_nm_by_polarisation": {"across c": 1.63, "along c": 1.64}, "birefringence_at_long_wavelengths": 0.017, "birefringence_at_589_nm": 0.017, "abbe_number": 56, "onset_of_direct_absorption_at_1_per_μm_eV": 6.73, "onset_above_band_gap_eV": 0.54, "onset_of_direct_absorption_at_10_per_μm_eV": 7.26, "direct_absorption_at_589_nm_per_μm": 0, "efficiency_of_an_ideal_solar_cell_0.5_μm_thick_by_direct_absorption_percent": 0.0}, "ground_state": {"method": "r²SCAN", "program": "dft", "energy_above_hull_meV_per_atom": 0, "magnetic_order": "none"}, "notes_on_the_results": {"notes": ["Every transition is moved up by 1.25 eV, which makes the least direct gap 6.21 eV, as in HSE06. That is also its band gap, to within 0.02 eV.", "The transition across r²SCAN's least direct gap, at Γ, is weak: its Kane energy 2|p|²/m is 0.03 eV, as a mean over polarisations (0.05 across c and 0.00 along c). That is summed over the 2 transitions within about 0.03 eV of the lowest. The first transition at that point whose mean Kane energy is 1 eV or more lies 0.97 eV higher.", "Direct absorption that is under 1 per μm, but can still matter in a thick piece, begins at the least direct gap of 6.21 eV.", "The polarisations' onsets lie close together: their spread, from where one reaches 1 per μm to where all do, is 0.01 eV.", "Up to 13 eV, the mean ε₂, smoothed by 0.1 eV, has 5 peaks, of which the lowest in energy and the most prominent are 2.5 at 8.0 eV, 2.7 at 8.7 eV, 3.3 at 9.9 eV and 3.0 at 11.8 eV.", "Spin–orbit coupling, which is left out, narrows the least direct gap by 0.07 eV, and may move the onsets by as much."]}, "run_times": {"this_property": ["HSE06 single point with band energies (12 atoms, 32 k-points, bands at 2 k-points): 18 s on 16 vCPUs (AMD EPYC).", "r²SCAN single point with independent-particle optics, 2 runs (12 atoms, 75 k-points): 28 s (1 k-point for the optics, 33 empty bands) and 12 min (52 empty bands, k·p interpolation between the k-points) on 4 vCPUs (Intel Xeon).", "Together these used 53 vCPU-minutes."]}}